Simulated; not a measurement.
{"property": "hyperfine couplings of a paramagnetic defect, as ESR and ENDOR would see them", "host": "rock-salt MgO", "formula": "MgO", "defect": "Ga on a site of Mg next to an interstitial H", "symbol": "Ga_Mg–H_i", "charge": -1, "spin_S": "1/2", "method": "Every coupling is calculated by DFT, and not measured, in the plane-wave PAW program VASP 6.6.1 (a patched build), with the tensors as in Szász, Hornos, Marsman and Gali (Phys. Rev. B 88, 075202). Each is under its method's name: the screened hybrid HSE06; DD-PBE0, an unscreened hybrid with a share of 1/ε∞ = 0.333 of exact exchange (with ε∞ from r²SCAN in our DFT code); the meta-GGA r²SCAN; or the GGA PBEsol. With less exact exchange a trapped carrier tends to spread further. The cell has 160 sites, on r²SCAN's lattice from our DFT code, with the Γ point alone, a cutoff of 405 eV and the PAW files Ga_d_GW, H, Mg_pv and O. The starting structure and the spin came from an earlier search over sites, shapes and spins, in r²SCAN and HSE06 in our DFT code. HSE06 relaxed it at that spin, aiming at forces under 0.05 eV/Å. Each method was then made self-consistent at that one structure and spin, from HSE06's orbitals. The contact term includes VASP's perturbative term for the core's polarisation at O, which VASP finds with a GGA's potential in every method. It leaves out the frozen core's polarisation at Ga and Mg. The calculation is scalar-relativistic, with no spin–orbit coupling, and so has no g shift and no orbital term. It has no vibrations either. Nuclear spins, moments and abundances are from EasySpin's table, after Stone (IAEA INDC(NDS)-0658 and 0650).", "lab_check": "For nuclei other than transition-metal guests' own, the method passed its check against 73 measured couplings of 45 centres: HSE06's median error in a coupling's size was 7%, with 65 within 30%. DD-PBE0's was 7%, r²SCAN's 10% and PBEsol's 19%. HSE06's median error in 16 measured quadrupole couplings' sizes was 8%, and 58 of 71 centres had the point group of their source's model. Signs weren't checked, and many of the measured values were read from abstracts or from others' tables. Another 8 measured centres have no finished calculation.", "known_error": "In tests in HSE06 on a few centres, the largest coupling of the atom with the most spin changed by up to 7% in a cell twice as large (5 centres, in SiC, AlN, Si₃N₄ and HfO₂), by up to 3% with a higher cutoff and finer grids (9 centres), and by under 1% when relaxed further (10). In the first two of those tests, weaker couplings changed by up to 11% and 6%. All of those were at the Γ point. For five more centres in smaller cells of InGaZnO₄, In₂O₃ and ZnO, three of them at a mean-value point, the higher cutoff and finer grids changed none by over 4%. In narrower gaps the spin reaches further, and the errors are larger: for Se⁺ in Si, in PBEsol, 512 sites on a mesh changed the nearest Si's coupling by about 20%, and a weaker one by over a factor of two. Each PAW file was tested on a few small radicals or free ions, against all-electron X2C in PySCF in the same functional, with the coupling's operator by our own code. Each isotope below has VASP's error in a for the worst test with s-like spin, and for the worst with pure p or d spin, whose a comes from polarisation alone, where there was such a test. Those errors are percentages of the all-electron HSE06 value, and a positive one lies on the side away from zero. With p or d spin, much of r²SCAN's and PBEsol's difference from HSE06 in a is this error in the core's treatment, so b and the atoms' spins compare the functionals more fairly. The field gradients weren't tested in that way. Quadrupole couplings of B, Zn, Ga, Ge and In may be somewhat off. Searching 61 defects again, with three times the random moves, found a lower state at 7 of their 183 stable charges (4%).", "definitions": "Couplings are for H = S·A·I, with the state's whole spin S, and include the sign of the isotope's magnetic moment. The isotropic part a is the contact term. The axial part b is half of the dipolar principal value of largest size, so an axial tensor has a + 2b along its axis and a − b across it. At g = 2, 28.0 MHz splits a line by 1 mT. Vzz is the electric field gradient's principal value of largest size, and η is |Vxx − Vyy|/|Vzz|. In the methods other than HSE06, b and Vzz are from the principal values whose axes lie nearest to HSE06's. An atom's spin is the net spin, in electrons, of all the space that is nearer to it than to any other atom, so a vacancy's is shared among its neighbours. The parts by angular momentum are those within its PAW sphere, which misses much of a diffuse orbital and can take in some of a neighbour's. Places are in Å from the defect's middle. They and the axes are in the Cartesian frame of the primitive cell below. A small v is a vacancy.", "notes": ["In the search this charge was never the lowest, at any Fermi level in the gap, so it would be seen only out of equilibrium, as after light or irradiation."], "structure_in_HSE06": {"in_words": "One Ga lies on a 6-fold site of Mg, with 1 H at 1.61 Å, 6 O at 2.28 to 2.30 Å and 3 Mg at 2.87 to 2.88 Å. One H lies between the sites, with 1 Ga at 1.61 Å, 3 Mg at 1.84 Å and 4 O at 2.08 to 2.09 Å. Those two atoms are 1.61 Å apart.", "atoms_as_element_x_y_z_spin": ["Ga -0.46 -0.46 -0.47 0.41", "H 0.46 0.46 0.47 0.10", "Mg 1.56 -0.51 1.57 0.00", "Mg -0.52 1.57 1.57 0.00", "Mg 1.57 1.57 -0.51 0.00", "O -0.66 1.81 -0.66 0.03", "O 1.81 -0.66 -0.66 0.03", "O -0.66 -0.66 1.81 0.03", "O 1.67 1.67 1.67 0.02", "O -0.51 -0.51 -2.74 0.09", "O -2.74 -0.51 -0.51 0.09", "O -0.51 -2.75 -0.51 0.09"]}, "spin_on_all_atoms_by_element": {"HSE06": {"Ga": 0.41, "H": 0.1, "Mg": 0.07, "O": 0.43}, "DD-PBE0": {"Ga": 0.42, "H": 0.1, "Mg": 0.06, "O": 0.42}, "r²SCAN": {"Ga": 0.41, "H": 0.1, "Mg": 0.07, "O": 0.43}, "PBEsol": {"Ga": 0.34, "H": 0.11, "Mg": 0.11, "O": 0.44}}, "isotopes": {"⁶⁹Ga": {"I": "3/2", "γ/2π_MHz/T": 10.248, "Q_barn": 0.171, "natural_abundance_percent": 60.108, "tests_on_radicals": {"with s-like spin": {"all_electron_a_in_HSE06_MHz": 1783, "VASP's_error_percent": {"HSE06": -1, "r²SCAN": -3, "PBEsol": 0}}, "with pure p spin": {"all_electron_a_in_HSE06_MHz": -310, "VASP's_error_percent": {"HSE06": 22, "r²SCAN": 31, "PBEsol": 5}}, "VASP's_error_in_b_in_HSE06_percent": -2}}, "¹H": {"I": "1/2", "γ/2π_MHz/T": 42.577, "natural_abundance_percent": 99.9885, "tests_on_radicals": {"with s-like spin": {"all_electron_a_in_HSE06_MHz": 1440, "VASP's_error_percent": {"HSE06": 0, "r²SCAN": 1, "PBEsol": 0}}}}, "¹⁷O": {"I": "5/2", "γ/2π_MHz/T": -5.774, "Q_barn": -0.0256, "natural_abundance_percent": 0.038, "tests_on_radicals": {"with s-like spin": {"all_electron_a_in_HSE06_MHz": -275, "VASP's_error_percent": {"HSE06": 3, "r²SCAN": 15, "PBEsol": 6}}, "with pure p spin": {"all_electron_a_in_HSE06_MHz": -58.8, "VASP's_error_percent": {"HSE06": 5, "r²SCAN": 69, "PBEsol": 19}}, "VASP's_error_in_b_in_HSE06_percent": 2}}, "²⁵Mg": {"I": "5/2", "γ/2π_MHz/T": -2.608, "Q_barn": 0.199, "natural_abundance_percent": 10.0, "tests_on_radicals": {"with s-like spin": {"all_electron_a_in_HSE06_MHz": -177, "VASP's_error_percent": {"HSE06": 0, "r²SCAN": -6, "PBEsol": 0}}, "VASP's_error_in_b_in_HSE06_percent": 1}}}, "about_the_shells": "No symmetry was imposed on the runs. The approximate point group has those of the crystal's operations that keep the nearby atoms within 0.07 Å (0.2 Å in a flexible network, if its bonds match), and the main spins and their couplings within 15%, in HSE06 or on a mesh if one was run. Spins and tensors are averaged over it, since the supercell and its k-point often have less symmetry than the defect. Where they split like nuclei by more than that, the group found is too low. A shell is the nuclei of one element that lie about as far from the defect's middle and whose principal values match within about 5% of the largest, by symmetry or by chance. Its values are their mean, and its place, neighbours and axis are those of one of them. Only the defect's own atoms, those with the most spin and the most strongly coupled are given, and none that lies nearly as close to the defect's image in the next cell. The values are for one frozen structure, whose spin can be gathered on fewer atoms than ESR finds. A real centre that hops or tunnels between like distortions shows their average, and one on another of the host's sites may differ.", "approximate_point_group": "C3v", "shells": [{"nucleus": "⁶⁹Ga", "count": 1, "role": "the defect's own and the one with the most spin in HSE06", "place_Å": "-0.46 -0.46 -0.47", "neighbours": "1 H at 1.61 Å", "spin_on_each_atom": {"HSE06": 0.412, "DD-PBE0": 0.422, "r²SCAN": 0.407, "PBEsol": 0.343}, "spin_in_its_sphere_in_HSE06": {"s": 0.36, "p": 0.04, "d": 0.002}, "isotropic_a_MHz": {"HSE06": 7480, "DD-PBE0": 7788, "r²SCAN": 7340, "PBEsol": 6057}, "axial_b_MHz": {"HSE06": 18.3, "DD-PBE0": 18.3, "r²SCAN": 18.9, "PBEsol": 19.2}, "principal_values_in_HSE06_MHz": [7516, 7462, 7462], "quadrupole_coupling_eQVzz/h_MHz": {"HSE06": -50.4, "DD-PBE0": -52.0, "r²SCAN": -50.0, "PBEsol": -45.8}, "η_in_HSE06": 0.0}, {"nucleus": "¹H", "count": 1, "role": "the defect's own", "place_Å": "0.46 0.46 0.47", "from_the_nearest_atom_with_the_most_spin_Å": 1.61, "neighbours": "1 Ga at 1.61 Å and 3 Mg at 1.84 Å", "spin_on_each_atom": {"HSE06": 0.097, "DD-PBE0": 0.095, "r²SCAN": 0.099, "PBEsol": 0.109}, "spin_in_its_sphere_in_HSE06": {"s": 0.049, "p": 0.001}, "isotropic_a_MHz": {"HSE06": 196, "DD-PBE0": 192, "r²SCAN": 209, "PBEsol": 215}, "axial_b_MHz": {"HSE06": 1.45, "DD-PBE0": 1.47, "r²SCAN": 1.44, "PBEsol": 1.07}, "principal_values_in_HSE06_MHz": [198, 194, 194], "axis_of_b_in_HSE06": "0.58 0.58 0.58"}, {"nucleus": "¹⁷O", "count": 3, "place_Å": "-0.51 -2.75 -0.51", "from_the_nearest_atom_with_the_most_spin_Å": 2.28, "neighbours": "5 Mg at 2.01 to 2.11 Å and 1 Ga at 2.28 Å", "spin_on_each_atom": {"HSE06": 0.095, "DD-PBE0": 0.096, "r²SCAN": 0.095, "PBEsol": 0.089}, "spin_in_its_sphere_in_HSE06": {"s": 0.015, "p": 0.064}, "isotropic_a_MHz": {"HSE06": -134, "DD-PBE0": -138, "r²SCAN": -136, "PBEsol": -123}, "core's_part_of_a_in_HSE06_MHz": 8.94, "axial_b_MHz": {"HSE06": -13.5, "DD-PBE0": -13.9, "r²SCAN": -13.4, "PBEsol": -11.9}, "principal_values_in_HSE06_MHz": [-161, -120, -120], "axis_of_b_in_HSE06": "-0.04 1.00 -0.04", "quadrupole_coupling_eQVzz/h_MHz": {"HSE06": -0.49, "DD-PBE0": -0.44, "r²SCAN": -0.57, "PBEsol": -0.75}, "η_in_HSE06": 0.54}, {"nucleus": "¹⁷O", "count": 1, "place_Å": "1.67 1.67 1.67", "from_the_nearest_atom_with_the_most_spin_Å": 3.7, "neighbours": "6 Mg at 2.03 to 2.19 Å and 1 H at 2.09 Å", "spin_on_each_atom": {"HSE06": 0.023, "DD-PBE0": 0.021, "r²SCAN": 0.025, "PBEsol": 0.028}, "spin_in_its_sphere_in_HSE06": {"s": 0.003, "p": 0.018}, "isotropic_a_MHz": {"HSE06": -22.3, "DD-PBE0": -22.8, "r²SCAN": -23.5, "PBEsol": -18.3}, "core's_part_of_a_in_HSE06_MHz": 2.88, "axial_b_MHz": {"HSE06": -3.86, "DD-PBE0": -3.68, "r²SCAN": -4.24, "PBEsol": -4.69}, "principal_values_in_HSE06_MHz": [-30.0, -18.4, -18.4], "axis_of_b_in_HSE06": "0.58 0.58 0.58", "quadrupole_coupling_eQVzz/h_MHz": {"HSE06": 1.02, "DD-PBE0": 1.07, "r²SCAN": 0.98, "PBEsol": 0.8}, "η_in_HSE06": 0.0}, {"nucleus": "¹⁷O", "count": 3, "place_Å": "1.81 -0.66 -0.66", "from_the_nearest_atom_with_the_most_spin_Å": 2.29, "neighbours": "5 Mg at 1.94 to 2.24 Å and 1 H at 2.08 Å", "spin_on_each_atom": {"HSE06": 0.03, "DD-PBE0": 0.03, "r²SCAN": 0.029, "PBEsol": 0.029}, "spin_in_its_sphere_in_HSE06": {"s": 0.002, "p": 0.021}, "isotropic_a_MHz": {"HSE06": -13.1, "DD-PBE0": -13.8, "r²SCAN": -15.2, "PBEsol": -9.79}, "core's_part_of_a_in_HSE06_MHz": 3.48, "axial_b_MHz": {"HSE06": -5.25, "DD-PBE0": -5.36, "r²SCAN": -5.08, "PBEsol": -4.68}, "principal_values_in_HSE06_MHz": [-23.6, -7.95, -7.7], "axis_of_b_in_HSE06": "0.80 0.42 0.42", "quadrupole_coupling_eQVzz/h_MHz": {"HSE06": 2.07, "DD-PBE0": 2.11, "r²SCAN": 2.05, "PBEsol": 1.95}, "η_in_HSE06": 0.06}, {"nucleus": "²⁵Mg", "count": 3, "place_Å": "-0.52 -0.52 -4.76", "from_the_nearest_atom_with_the_most_spin_Å": 4.29, "neighbours": "6 O at 2.01 to 2.12 Å", "spin_on_each_atom": {"HSE06": 0.01, "DD-PBE0": 0.009, "r²SCAN": 0.01, "PBEsol": 0.011}, "spin_in_its_sphere_in_HSE06": {"s": 0.003, "p": 0.002, "d": 0.001}, "isotropic_a_MHz": {"HSE06": -7.25, "DD-PBE0": -6.73, "r²SCAN": -7.44, "PBEsol": -9.34}, "axial_b_MHz": {"HSE06": -0.4, "DD-PBE0": -0.41, "r²SCAN": -0.41, "PBEsol": -0.36}, "principal_values_in_HSE06_MHz": [-8.06, -6.85, -6.85], "axis_of_b_in_HSE06": "0.01 0.01 1.00", "quadrupole_coupling_eQVzz/h_MHz": {"HSE06": -4.89, "DD-PBE0": -4.93, "r²SCAN": -4.92, "PBEsol": -4.25}, "η_in_HSE06": 0.01}, {"nucleus": "²⁵Mg", "count": 3, "place_Å": "3.74 -0.54 -0.54", "from_the_nearest_atom_with_the_most_spin_Å": 4.21, "neighbours": "6 O at 1.94 to 2.13 Å", "spin_on_each_atom": {"HSE06": 0.003, "DD-PBE0": 0.003, "r²SCAN": 0.003, "PBEsol": 0.003}, "spin_in_its_sphere_in_HSE06": {"s": 0.001, "p": 0.001}, "isotropic_a_MHz": {"HSE06": -2.75, "DD-PBE0": -2.53, "r²SCAN": -2.78, "PBEsol": -3.63}, "axial_b_MHz": {"HSE06": -0.15, "DD-PBE0": -0.15, "r²SCAN": -0.15, "PBEsol": -0.12}, "principal_values_in_HSE06_MHz": [-3.05, -2.6, -2.6], "axis_of_b_in_HSE06": "1.00 -0.05 -0.05", "quadrupole_coupling_eQVzz/h_MHz": {"HSE06": -9.89, "DD-PBE0": -9.92, "r²SCAN": -9.99, "PBEsol": -9.06}, "η_in_HSE06": 0.02}, {"nucleus": "²⁵Mg", "count": 3, "place_Å": "-0.52 1.57 1.57", "from_the_nearest_atom_with_the_most_spin_Å": 2.88, "neighbours": "1 H at 1.84 Å and 6 O at 2.11 to 2.25 Å", "spin_on_each_atom": {"HSE06": 0.004, "DD-PBE0": 0.004, "r²SCAN": 0.004, "PBEsol": 0.004}, "spin_in_its_sphere_in_HSE06": {"s": 0.001, "p": 0.002, "d": 0.001}, "isotropic_a_MHz": {"HSE06": -1.62, "DD-PBE0": -1.72, "r²SCAN": -1.45, "PBEsol": -1.14}, "axial_b_MHz": {"HSE06": -0.39, "DD-PBE0": -0.38, "r²SCAN": -0.4, "PBEsol": -0.4}, "principal_values_in_HSE06_MHz": [-2.39, -1.27, -1.2], "axis_of_b_in_HSE06": "-0.57 0.58 0.58", "quadrupole_coupling_eQVzz/h_MHz": {"HSE06": -3.42, "DD-PBE0": -3.39, "r²SCAN": -3.61, "PBEsol": -3.11}, "η_in_HSE06": 0.08}], "agreement_between_methods": {"about": "Each is against HSE06. The overlap is 1 − Σ|s − s′|/Σ(|s| + |s′|) over all atoms, and is 1 where their spins are the same. The counts and the mean are over the shells above that have a principal value of 5 MHz or more in HSE06, and the mean is of the changes' sizes, in the principal value whose axis lies nearest to that of HSE06's largest.", "DD-PBE0": {"overlap_of_the_atoms'_spins": 0.98, "shells_with_the_same_sign_of_a": "6 of 6", "same_strongest_shell": true, "mean_change_in_the_largest_principal_value_percent": 3}, "r²SCAN": {"overlap_of_the_atoms'_spins": 0.99, "shells_with_the_same_sign_of_a": "6 of 6", "same_strongest_shell": true, "mean_change_in_the_largest_principal_value_percent": 4}, "PBEsol": {"overlap_of_the_atoms'_spins": 0.91, "shells_with_the_same_sign_of_a": "6 of 6", "same_strongest_shell": true, "mean_change_in_the_largest_principal_value_percent": 15}}, "host_crystal": {"space_group": "Fm-3m", "primitive_cell_Å": ["2.1019 -2.1019 0.0000", "-2.1019 0.0000 -2.1019", "2.1019 2.1019 0.0000"], "supercell_matrix": [[1, 4, 5], [-1, -2, 3], [3, -2, -1]], "nearest_image_Å": 12.6}, "run_times": ["a rough start in PBEsol or PBEsol+U, an HSE06 relaxation, and the couplings in HSE06 and then in the three other methods, in VASP (161 atoms): 5,056 s on 16 vCPUs (AMD EPYC)."]}